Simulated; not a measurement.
{"formula": "ScPtAs", "space_group": "P-62m", "property": "relaxed structure and formation energy", "method": {"name": "r²SCAN", "program": "our DFT code", "known_error": "On compounds other than oxides and halides in our tests, it missed measured formation enthalpies by 0.06 eV per atom and volumes by 1.6% on average. Its competing phases and elements may have used any of our builds. Put on one zero, their energies agreed within 0.13 meV per atom in nine of ten, but about one magnetic run in fifty ended in another state."}, "notes": ["A learned potential took the relaxation's first steps, and DFT finished it. No distortion of lower symmetry was looked for, except any that an order of spins or orbitals brings, so the crystal may be unstable against one.", "The values with spin–orbit coupling rest on a further run, with no atom moved. All the others leave it out. In our tests on six compounds, our DFT code and VASP differed by 0.01 eV per atom on average in the coupling's effect on the formation energy.", "The hull is built from a list of measured and predicted phases of these elements, in the same method. Most of those were relaxed by a learned potential and then loosely by DFT, which in a few left the potential's cell as it was.", "In our tests the cohesive energies of 22 transition metals missed by 0.4 eV per atom on average, and a compound carries its elements' errors in proportion.", "A label such as As1 counts that element's sites, in the structure's order.", "The formation energy is relative to hcp Sc (ferromagnetic in r²SCAN, unlike the real metal; the moments lower that metal by about 40 meV per Sc atom), fcc Pt and black As (not its usual form)."], "caution": "Some of these results are doubtful; see the notes after them.", "structure": {"cell": {"a": 6.82, "c": 3.852}, "sites": [["Sc", "3f", 0.4021, 0, 0], ["Pt", "3g", 0.7257, 0, 0.5], ["As", "1a", 0, 0, 0], ["As", "2d", "1/3", "2/3", 0.5]], "relaxed_in": "r²SCAN", "before_relaxation": {"source": "a calculated one from the Alexandria database", "space_group": "P-62m", "cell": {"a": 6.849, "c": 3.883}, "sites": [["Sc", "3f", 0.4038, 0, 0], ["Pt", "3g", 0.7293, 0, 0.5], ["As", "1a", 0, 0, 0], ["As", "2d", "1/3", "2/3", 0.5]]}}, "values": {"formation_energy_eV_per_atom": -1.18, "energy_above_hull_meV_per_atom": 89, "cohesive_energy_eV_per_atom": 5.37, "band_gap_eV": 0.0, "states_at_fermi_level_per_eV_per_atom": 0.1, "unenhanced_sommerfeld_coefficient_mJ_per_K2_per_mol_of_atoms": 0.23, "density_g_per_cm3": 10.11, "volume_Å3_per_atom": 17.24, "magnetic_order": "none", "formation_energy_with_spin_orbit_eV_per_atom": -1.157, "band_gap_with_spin_orbit_eV": 0.0, "states_at_fermi_level_with_spin_orbit_per_eV_per_atom": 0.1, "dimensions_of_bonding": 3, "is_polar": false, "nearest_neighbours_Å": {"Pt–As": 2.5, "Sc–As": 2.74}, "neighbours": {"Sc": "5 As (1 at 2.74 and 4 at 2.83 Å), 6 Pt (2 at 2.93 and 4 at 3.10 Å) and 4 Sc at 3.60 Å", "Pt": "4 As (2 at 2.50 and 2 at 2.69 Å), 6 Sc (2 at 2.93 and 4 at 3.10 Å) and 2 Pt at 3.24 Å [PtAs₄ tetrahedron, angles 92 to 115°]", "As1": "6 Pt at 2.69 Å and 3 Sc at 2.74 Å", "As2": "3 Pt at 2.50 Å and 6 Sc at 2.83 Å [AsPt₃Sc₆ tricapped trigonal prism]"}, "lowest_mixture_of_other_formulas": [{"formula": "ScAs", "space_group": "Fm-3m", "share_of_atoms": 0.476, "formation_energy_eV_per_atom": -1.593, "structure_is_from": "the Materials Project"}, {"formula": "ScPt3", "space_group": "Pm-3m", "share_of_atoms": 0.381, "formation_energy_eV_per_atom": -1.119, "structure_is_from": "the Materials Project"}, {"formula": "PtAs2", "space_group": "Pa-3", "share_of_atoms": 0.143, "formation_energy_eV_per_atom": -0.592, "structure_is_from": "the Materials Project"}], "energy_above_that_mixture_meV_per_atom": 89}, "notes_on_the_results": {"notes": ["The states at the Fermi level are averaged over about 0.1 eV. Its bands overlap so little that this average may be what gives it most of them, so they and the Sommerfeld coefficient are only rough.", "Through its 5 As, Sc shares edges with 6 Sc and 6 Pt, and corners with 10 Sc (Sc–As–Sc 120 to 137°) and 6 Pt. Through its 4 As, Pt shares edges with 6 Sc and 2 Pt, and corners with 6 Sc and 10 Pt (Pt–As–Pt 92 to 139°).", "Another structure of this formula, one built by analogy with a form of ScPtSb, in space group F-43m, lies 73 meV per atom below the crystal. That structure has a formation energy of −1.253 eV per atom and 19.2 Å³ per atom, and is listed with 3 atoms in its primitive cell. On its own mesh of k-points, that structure's gap is zero in r²SCAN.", "No lower state came from starting with parallel spins.", "It has no gap, as the valence and conduction bands overlap, by at least 0.19 eV.", "With spin–orbit coupling it has no gap, as the valence and conduction bands overlap by at least 0.13 eV. Without it there is none, as they overlap by at least 0.19 eV. The two overlaps come from different k-points, so a change in them needn't all be the coupling's.", "Its bands, in r²SCAN, touch or overlap only slightly, and that functional can close a real gap."]}, "run_times": {"relaxation_and_ground_state": ["The learned potential PET-MAD, first guess at the structure, which DFT may not use (9 atoms): 16 s on 4 vCPUs (Intel Xeon).", "Our DFT code, r²SCAN single point, 5 runs (9 atoms): from 11 s (96 k-points, spin-polarised) to 31 s (225 k-points, spin-polarised, light settings) on 4 vCPUs (Intel Xeon), summing to 92 s.", "Our DFT code, r²SCAN relaxation (9 atoms, 360 k-points, 6 steps): 25 s on 4 vCPUs (Intel Xeon).", "Our DFT code, r²SCAN single point with band energies, 2 runs (9 atoms, 360 k-points): 15 s (bands at 393 k-points) and 19 s (bands at 144 k-points) on 16 vCPUs.", "Our DFT code, r²SCAN single point with band energies, 2 runs (9 atoms, 360 k-points): 20 s (bands at 43 k-points) and 26 s (bands at 29 k-points) on 4 vCPUs (Intel Xeon).", "Our DFT code, r²SCAN single point with density of states (9 atoms, 200 k-points, 1,600-point k-mesh for the density of states): 28 s on 4 vCPUs (Intel Xeon).", "Our DFT code, r²SCAN+SOC single point with density of states (9 atoms, 200 k-points, 1,600-point k-mesh for the density of states): 43 s on 16 vCPUs (AMD EPYC).", "Our DFT code, r²SCAN+SOC single point with band energies (9 atoms, 200 k-points, bands at 10 k-points): 7 s on 16 vCPUs (AMD EPYC).", "Together these used 36 vCPU-minutes."]}}